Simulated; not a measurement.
{"formula": "Sr8As2N3", "space_group": "C2/m", "property": "electric field gradients and quadrupole couplings", "method": {"name": "r²SCAN+rVV10", "program": "dft", "known_error": "In our tests on 74 crystals, none a known magnet or with a U, 83 quadrupole couplings lay typically 10% from the measured ones, but small ones can be far off, and in four salts with nearly degenerate d orbitals Fe's Mössbauer splittings were mostly 1.6 to 3 times too large."}, "notes": ["The gradients are for atoms at rest. Vzz is the tensor's principal value of largest size. A coupling is the size of eQVzz/h, for the isotope's tabulated quadrupole moment Q (Stone, IAEA, INDC(NDS)-0833, 2021). A site's number counts its element's sites in the structure's order.", "The gradients are those of the magnetic state, whose order, uneven filling of the orbitals or slight distortion can give a site a gradient or an asymmetry that the structure's symmetry forbids. Where it makes a site's atoms differ, the largest is given. An NQR line leaves out the hyperfine field of that order, which would split it.", "The remaining notes are on the crystal's structure and ground state.", "r²SCAN+rVV10 can give a metal moments that are too large, or that the real one lacks, and can choose the wrong order."], "caution": "The crystal's structure or ground state is in some doubt; see the notes after the results.", "structure": {"cell": {"a": 15.06, "b": 7.785, "c": 6.76, "beta": 108.68}, "sites": [["Sr", "4i", 0.0947, 0, 0.4015], ["Sr", "4i", 0.3942, 0, 0.5492], ["Sr", "8j", 0.103, 0.2294, 0.8964], ["As", "4i", 0.262, 0, 0.8196], ["N", "2a", 0, 0, 0], ["N", "4h", 0, 0.2556, 0.5]], "relaxed_in": "r²SCAN+rVV10", "starting_structure": "a calculated one from the Alexandria database"}, "values": {"sites": {"Sr1": {"Vzz_1e21_V_per_m2": -9.51, "asymmetry": 0.66, "isotope": "87Sr", "quadrupole_coupling_size_MHz": 70.2, "highest_NQR_line_MHz": 11.3}, "Sr2": {"Vzz_1e21_V_per_m2": 14.5, "asymmetry": 0.45, "isotope": "87Sr", "quadrupole_coupling_size_MHz": 107, "highest_NQR_line_MHz": 17.5}, "Sr3": {"Vzz_1e21_V_per_m2": -5.92, "asymmetry": 0.8, "isotope": "87Sr", "quadrupole_coupling_size_MHz": 43.7, "highest_NQR_line_MHz": 6.89}, "As": {"Vzz_1e21_V_per_m2": -6.7, "asymmetry": 0.18, "Vzz_axis": "at 52° to its shortest bond (to Sr)", "isotope": "75As", "quadrupole_coupling_size_MHz": 50.4, "highest_NQR_line_MHz": 25.3}, "N1": {"Vzz_1e21_V_per_m2": -1.31, "asymmetry": 0.77, "isotope": "14N", "quadrupole_coupling_size_MHz": 0.645, "highest_NQR_line_MHz": 0.608}, "N2": {"Vzz_1e21_V_per_m2": 0.6, "asymmetry": 0.64, "isotope": "14N", "quadrupole_coupling_size_MHz": 0.297, "highest_NQR_line_MHz": 0.271}}}, "ground_state": {"method": "r²SCAN+rVV10", "program": "dft", "energy_above_hull_meV_per_atom": 110, "magnetic_order": "ferromagnetic", "kind_of_order_is_decided_in_this_method": false}, "notes_on_the_results": {"notes": ["By Löwdin's projections, As's p orbital along the axis of Vzz holds 1.38 electrons, and the two across it 1.35 each on average. These counts move charge from anions to cations, so they compare only between sites with like neighbours, and to about 0.03 electron. In our tests an imbalance of under 0.2 electron followed the gradient poorly.", "At Sr1, Sr2, Sr3, N1 and N2, a coarser mesh of k-points may change the gradient by up to a quarter, or by 0.04 × 10²¹ V/m² where it is small.", "The remaining notes are on the crystal's structure and ground state.", "The magnetic order is undecided, since no order with opposed spins was tried."]}, "run_times": {"this_property": ["r²SCAN+rVV10 single point with electric field gradients, 2 runs (13 atoms, spin-polarised): 34 s (256 k-points) and 71 s (512 k-points) on 16 vCPUs (AMD EPYC).", "r²SCAN+rVV10 single point (13 atoms, 256 k-points, spin-polarised): 53 s on 16 vCPUs (AMD EPYC).", "Together these used 42 vCPU-minutes."]}}